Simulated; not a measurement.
{"formula": "PdAu2Bi", "space_group": "Pmmn", "property": "electric field gradients and quadrupole couplings", "method": {"name": "r²SCAN", "program": "our DFT code", "known_error": "These runs use's own PAW data, which differ from the ground state's."}, "notes": ["Spin–orbit coupling is left out, which can move the gradients at and beside Au and Bi. In our tests it moved some heavy elements' by next to nothing, and Bi's in Bi₂Se₃ by over half."], "caution": "Some of these results are doubtful; see the notes after them.", "values": {"sites": {"Pd": {"Vzz_1e21_V_per_m2": -1.9, "asymmetry": 0.93, "isotope": "105Pd", "quadrupole_coupling_size_MHz": 30.3, "highest_NQR_line_MHz": 8.1}, "Au": {"Vzz_1e21_V_per_m2": 12.3, "asymmetry": 0.22, "isotope": "197Au", "quadrupole_coupling_size_MHz": 162, "highest_NQR_line_MHz": 81.8}, "Bi": {"Vzz_1e21_V_per_m2": -19.4, "asymmetry": 0.97, "Vzz_axis": "along b", "isotope": "209Bi", "quadrupole_coupling_size_MHz": 198, "highest_NQR_line_MHz": 30.3}}}, "structure": {"origin_choice": 2, "cell": {"a": 4.562, "b": 5.69, "c": 6.102}, "sites": [["Pd", "2a", 0.25, 0.25, 0.2219], ["Au", "4e", 0.25, 0.0018, 0.636], ["Bi", "2b", 0.25, 0.75, 0.0926]], "relaxed_in": "r²SCAN", "starting_structure": "a calculated one from the Alexandria database"}, "ground_state": {"method": "r²SCAN", "program": "our DFT code", "energy_above_hull_meV_per_atom": 61, "magnetic_order": "none"}, "notes_on_the_results": {"notes": ["The gradients are for atoms at rest. Vzz is the tensor's principal value of largest size. A coupling is the size of eQVzz/h, for the isotope's tabulated quadrupole moment Q (Stone, IAEA, INDC(NDS)-0833, 2021, and for Bi arXiv:2503.19488).", "By Löwdin's projections in our DFT code, Bi's p orbital along the axis of Vzz holds 1.06 electrons, and the two across it 1.04 each on average. These counts move charge from anions to cations, so they compare only between sites with like neighbours, and to about 0.03 electron. In our tests an imbalance of under 0.2 electron followed the gradient poorly.", "The gradient at Pd is what is left of large parts that cancel. In our repeats of gradients over 0.3 × 10²¹ V/m² that passed our other checks, our DFT code's and VASP's sizes differed by over a quarter at 3 of 36 sites of Pd.", "The gradient at Au is less sure than the known error says. Those of linear gold(I) were 11 to 38% too small, and those of square-planar gold(III) up to 1.9 mm/s off, most of all where the measured one is near zero.", "At Pd and Au, a coarser mesh of k-points may change the gradient by up to a quarter, or by 0.04 × 10²¹ V/m² where it is small.", "Where the asymmetry is near 1, Vzz's sign and axis say little."]}, "run_times": {"this_property": ["Our DFT code, r²SCAN single point with electric field gradients (8 atoms, 2,520 k-points): 2.2 min on 4 vCPUs (Intel Xeon).", "Our DFT code, r²SCAN single point with electric field gradients on a coarser k-mesh as a check (8 atoms, 1,120 k-points): 2.4 min on 4 vCPUs (Intel Xeon).", "Our DFT code, r²SCAN single point (8 atoms, 588 k-points): 36 s on 4 vCPUs (AMD EPYC).", "Together these used 21 vCPU-minutes."]}}